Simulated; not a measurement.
{"formula": "CaCu3Ga2Sb2O12", "space_group": "Pn-3", "property": "refractive index and optical absorption", "method": {"name": "r²SCAN by independent particles, moved to HSE06's gap, without excitons, local fields, phonons or spin–orbit coupling", "program": "dft", "known_error": "We have no test on magnets, and in our tests on 54 other crystals with direct gaps over 1.2 eV, it missed the refractive index measured below the gap by 3% on average."}, "notes": ["In a magnet one shift for all transitions is crude, and those within an ion's own shell, which colour many such crystals, are missing. If p, d or f levels of Sb form a band edge, spin–orbit coupling mixes them, which can brighten a weak or forbidden transition, though not one that parity forbids.", "The onsets share the error of HSE06's gap. In our tests on nine magnetic oxides of copper, HSE06's gap was always wider than the measured one, by 1.4 eV on average.", "The remaining notes are on the crystal's structure and ground state.", "r²SCAN can choose the wrong magnetic order, or give one to a crystal that really has none."], "caution": "The crystal's structure or ground state is in some doubt; see the notes after the results.", "structure": {"origin_choice": 2, "cell": {"a": 7.458}, "sites": [["Ca", "2a", 0.25, 0.25, 0.25], ["Cu", "6d", 0.25, 0.75, 0.75], ["Ga", "4b", 0, 0, 0], ["Sb", "4c", 0.5, 0.5, 0.5], ["O", "24h", 0.0543, 0.573, 0.7498]], "relaxed_in": "r²SCAN", "starting_structure": "a calculated one from the Open Quantum Materials Database"}, "values": {"refractive_index_at_long_wavelengths": 2.04, "electronic_permittivity": 4.14, "refractive_index_at_589_nm": 2.09, "abbe_number": 27, "onset_of_direct_absorption_at_1_per_μm_eV": 3.73, "onset_above_band_gap_eV": 0.15, "onset_of_direct_absorption_at_10_per_μm_eV": 4.37, "direct_absorption_at_589_nm_per_μm": 0, "efficiency_of_an_ideal_solar_cell_0.5_μm_thick_by_direct_absorption_percent": 0.5}, "ground_state": {"method": "r²SCAN", "program": "dft", "energy_above_hull_meV_per_atom": 32, "magnetic_order": "ferromagnetic"}, "notes_on_the_results": {"notes": ["Every transition is moved up by 1.50 eV, which makes the least direct gap 3.60 eV, as in HSE06. The band gap in HSE06 is 3.58 eV, and without phonons nothing is absorbed between the two.", "The transition across r²SCAN's least direct gap, at Γ, is forbidden or nearly so: its Kane energy 2|p|²/m is under 0.01 eV. The first transition at that point whose mean Kane energy is 1 eV or more lies 1.27 eV higher.", "Up to 11 eV, the mean ε₂, smoothed, has peaks of 0.61 at 3.9 eV, 3.2 at 5.2 eV, 3.8 at 6.1 eV and 4.8 at 9.6 eV.", "The remaining notes are on the crystal's structure and ground state.", "Without a U, the gap in r²SCAN of a compound with moments on an open d shell can be several times too narrow."]}, "run_times": {"this_property": ["HSE06 single point with band energies (40 atoms, 3×3×3 k-mesh, bands at 4 k-points, spin-polarised): 79 s on 32 vCPUs (AMD EPYC).", "r²SCAN single point with independent-particle optics, 2 runs (40 atoms, 128 k-points, spin-polarised): 58 s (1 k-point for the optics, 63 empty bands) and 12 min (109 empty bands) on 16 vCPUs (AMD EPYC).", "Together these used 4.3 vCPU-hours."]}}